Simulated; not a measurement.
{"formula": "Cs3ICl2", "space_group": "P-3m1", "property": "refractive index and optical absorption", "method": {"name": "r²SCAN+rVV10 by independent particles, moved to HSE06's gap, without excitons, local fields, phonons or spin–orbit coupling", "program": "dft", "known_error": "In our tests on 54 crystals with direct gaps over 1.2 eV, it missed the refractive index measured below the gap by 3% on average, while Abbe numbers were about a quarter too high, and absorption near the edge was often only half the measured."}, "notes": ["If p, d or f levels of I form a band edge, spin–orbit coupling mixes them, which can shrink the spread between polarisations.", "The onsets rest on HSE06's gap, which is too narrow in such halides, and leave out excitons, which lower a real edge and so take back part of that error. In our tests on five, that gap lay from 1.5 eV under the measured edge of absorption to 0.3 above it.", "The remaining notes are on the crystal's structure and ground state.", "The gap of a halide in r²SCAN+rVV10 is typically 25 to 35% too narrow, by our tests.", "With spin–orbit coupling a gap in r²SCAN+rVV10 is usually too narrow, so it needn't be nearer the real one than the gap without."], "caution": "Some of these results are doubtful; see the notes after them.", "values": {"refractive_index_at_long_wavelengths": 1.64, "electronic_permittivity": 2.68, "refractive_index_at_589_nm": 1.66, "refractive_index_at_589_nm_by_polarisation": {"across c": 1.66, "along c": 1.67}, "birefringence_at_long_wavelengths": 0.008, "birefringence_at_589_nm": 0.009, "abbe_number": 35, "onset_of_direct_absorption_at_1_per_μm_eV": 5.1, "onset_above_band_gap_eV": 0.11, "onset_of_direct_absorption_at_10_per_μm_eV": 5.81, "direct_absorption_at_589_nm_per_μm": 0, "efficiency_of_an_ideal_solar_cell_0.5_μm_thick_by_direct_absorption_percent": 0.0}, "structure": {"cell": {"a": 5.068, "c": 12.377}, "sites": [["Cs", "1a", 0, 0, 0], ["Cs", "2d", "1/3", "2/3", 0.3056], ["I", "1b", 0, 0, 0.5], ["Cl", "2d", "1/3", "2/3", 0.8474]], "relaxed_in": "r²SCAN+rVV10", "starting_structure": "a calculated one from the Open Quantum Materials Database"}, "ground_state": {"method": "r²SCAN+rVV10", "program": "dft", "energy_above_hull_meV_per_atom": 48, "magnetic_order": "none"}, "notes_on_the_results": {"notes": ["Every transition is moved up by 0.60 eV, which makes the least direct gap 4.99 eV, as in HSE06. That is also its band gap.", "The transition across r²SCAN+rVV10's least direct gap, at Γ, is allowed: its Kane energy 2|p|²/m is 1.60 eV, as a mean over polarisations (2.4 across c and 0.00 along c). That is summed over the 2 transitions within about 0.03 eV of the lowest.", "Some polarisation reaches 1 per μm at 5.04 eV, and at 5.43 eV all of them do, a spread of 0.40 eV. By axis, it is first reached at 5.04 eV across c and 5.43 eV along c.", "Up to 12 eV, the mean ε₂, smoothed by 0.1 eV, has peaks of 2.5 at 7.3 eV, 3.6 at 8.7 eV and 2.8 at 9.5 eV.", "Spin–orbit coupling, which is left out, narrows the least direct gap by 0.33 eV, and may move the onsets by as much."]}, "run_times": {"this_property": ["HSE06 single point with band energies (6 atoms, 36 k-points, bands at 3 k-points): 11 s on 16 vCPUs (Intel Xeon).", "r²SCAN+rVV10 single point with independent-particle optics (6 atoms, 72 k-points, 75 bands, k·p interpolation between the k-points): 32 s on 4 vCPUs (Intel Xeon).", "r²SCAN+rVV10 single point with independent-particle optics (6 atoms, 72 k-points, 1 k-point for the optics, 21 empty bands): 21 s on 4 vCPUs (Intel Xeon).", "Together these used 6.5 vCPU-minutes."]}}